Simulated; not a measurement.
{"formula": "Cu3N", "space_group": "Pm-3m", "property": "point defect", "of": {"defect": "Mg on Cu's site"}, "method": {"name": "HSE06 supercell at one k-point, with the atoms held where r²SCAN left them after a search in PBEsol, and corrected for its size", "program": "VASP 6.6.1, with our DFT code for the band gap and the permittivities, and pydefect 0.10.1 for the correction", "known_error": "Twenty donors' levels were 0.13 eV from measured ones on average, but the eight deeper than 0.1 eV were 0.3 off and the worst 1.2."}, "notes": ["Charges from +1 to −1 were calculated, in a supercell of 64 atoms whose images lie 10.7 Å apart. There, at one mean-value k-point, away from Γ, VASP relaxed seven defect structures with PBEsol, and then, with r²SCAN, the best at each charge that the defect held. A relaxation stops, often at its first step in the second functional, once it is predicted to gain under 4 meV more in the first or 8 meV in the second, and that gain is counted. One that runs out of steps may have up to 50 meV left. The size correction (after Kumagai and Oba) uses a static permittivity of 12.9.", "Only the nearest neighbours are listed, so longer bonds may be left out.", "A shallow level's depth isn't the hybrid's own, since the model takes its mass and permittivity from the study in r²SCAN."], "caution": "Some of these results are doubtful; see the notes after them.", "values": {"host_band_gap_eV": 0.87, "stable_charges": [1, 0], "transition_levels": [{"charges": "+1/0", "above_valence_band_eV": 0.85, "below_conduction_band_eV": 0.02, "kind": "shallow donor"}]}, "structure": {"cell": {"a": 3.788}, "sites": [["Cu", "3c", 0, 0.5, 0.5], ["N", "1b", 0.5, 0.5, 0.5]], "relaxed_in": "r²SCAN", "starting_structure": "a measured one from the Crystallography Open Database"}, "ground_state": {"method": "r²SCAN", "program": "our DFT code", "energy_above_hull_meV_per_atom": 242, "magnetic_order": "none"}, "notes_on_the_results": {"notes": ["VASP then ran HSE06 on two of the defect's structures and on the perfect cell, with the atoms held. Those are the states that were stable in r²SCAN or might become so, and the hybrid hasn't tested any other charge. The valence-band top is the perfect cell's highest level, moved by r²SCAN's step from its k-point to the true top, and the gap of 0.9 eV is HSE06's by our DFT code.", "As the Fermi level rises through the gap, the defect's charge goes from +1 to 0. (+1/0) is shallow: no deeper state of its electron was found, and a hydrogen-like model with a calculated band mass of 0.22 free-electron masses binds it by roughly 0.018 eV. No negative state was found to be stable in the gap.", "Counting from the valence-band top, the study from r²SCAN's energies, in the same gap, has (+1/0) shallow, about 0.018 eV from the conduction-band bottom by a hydrogen-like model.", "At a charge of +1, it has 2 N at 2.00 Å, where Cu had 2 N at 1.89 Å.", "In HSE06 some of the charge is in a band at a charge of 0, so that state is left out.", "At a charge of −1 the extra electrons spread widely from each of the search's usual starting structures that settled in PBEsol, whose conduction band lies too low. So three distorted starting structures were relaxed again at a k-point where that band lies 0.54 eV higher. None gave a settled structure with those electrons localised in the gap. A DX centre isn't ruled out.", "These further numbers aren't settled. A state at a charge of 0 isn't counted, since some of the charge is in a band. If it is counted, then by HSE06's own states, at +1 and 0, (+1/0) lies 0.59 eV inside the conduction band. The energy of so spread an electron depends on the cell. At its one k-point, the perfect crystal's lowest empty level lies 0.97 eV above the conduction-band bottom, and the electron gains up to 0.15 eV by exchange with itself.", "The remaining notes are on the crystal's structure and ground state.", "Learned potentials relaxed some other structures of this formula and put them higher, and DFT didn't calculate them, so one may still be lower.", "In r²SCAN, a gap as narrow as this crystal's is often half the real one, or less."]}, "run_times": {"this_property": ["Our DFT code, r²SCAN single point (4 atoms, 256 k-points): 4 s on 4 vCPUs (AMD EPYC).", "Our DFT code, HSE06 single point with band energies (4 atoms, 256 k-points, bands at 1 k-point): 12 s on 16 vCPUs (AMD EPYC).", "Our DFT code, HSE06 single point (4 atoms, 256 k-points): 6 s on 16 vCPUs (AMD EPYC).", "Our DFT code, r²SCAN single point with band energies (4 atoms, 500 k-points, bands at 4 k-points): 5 s on 4 vCPUs (AMD EPYC).", "Our DFT code, r²SCAN DFPT Γ-point phonons, permittivity and Born charges with their ground state (4 atoms, 500 k-points, 5,324-point k-mesh for the density and further k-points of its own for the field's response): 89 s on 4 vCPUs (Intel Xeon).", "pydefect, finite-size charge corrections, 7 runs: 2 to 3 s each on 4 vCPUs (AMD EPYC), summing to 19 s.", "Its runs, timed or not, include those on the perfect crystal, and the semilocal search for the defect's structures."]}}